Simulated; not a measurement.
{"formula": "CaSe2O5", "space_group": "Pbcn", "property": "electric field gradients and quadrupole couplings", "method": {"name": "r²SCAN", "program": "dft", "known_error": "In our tests on 74 crystals, 83 quadrupole couplings of various elements lay typically 10% from the measured ones, and within 25% four times in five, though small ones can be far off."}, "notes": ["The gradients are for atoms at rest. Vzz is the tensor's principal value of largest size. A coupling is the size of eQVzz/h, for the isotope's tabulated quadrupole moment Q (Stone, IAEA, INDC(NDS)-0833, 2021). A site's number counts its element's sites in the structure's order.", "The remaining notes are on the crystal's structure and ground state.", "The gap in r²SCAN is typically 20 to 30% too narrow, by our tests."], "caution": "Some of these results are doubtful; see the notes after them.", "values": {"sites": {"Ca": {"Vzz_1e21_V_per_m2": 1.13, "asymmetry": 0.48, "isotope": "43Ca", "quadrupole_coupling_size_MHz": 1.11, "highest_NQR_line_MHz": 0.233}, "Se": {"Vzz_1e21_V_per_m2": -37.1, "asymmetry": 0.48}, "O1": {"Vzz_1e21_V_per_m2": 14.7, "asymmetry": 0.83, "Vzz_axis": "at 30° to its shortest bond (to Se)", "isotope": "17O", "quadrupole_coupling_size_MHz": 9.07, "highest_NQR_line_MHz": 2.47}, "O2": {"Vzz_1e21_V_per_m2": 13.4, "asymmetry": 0.2, "Vzz_axis": "towards a neighbouring Se", "isotope": "17O", "quadrupole_coupling_size_MHz": 8.3, "highest_NQR_line_MHz": 2.47}, "O3": {"Vzz_1e21_V_per_m2": 13.7, "asymmetry": 0.15, "Vzz_axis": "towards a neighbouring Se", "isotope": "17O", "quadrupole_coupling_size_MHz": 8.48, "highest_NQR_line_MHz": 2.53}}}, "structure": {"cell": {"a": 6.875, "b": 11.176, "c": 6.808}, "sites": [["Ca", "4c", 0, 0.0576, 0.25], ["Se", "8d", 0.1239, 0.3429, 0.0502], ["O", "4c", 0, 0.4242, 0.25], ["O", "8d", 0.1754, 0.0708, 0.5452], ["O", "8d", 0.1968, 0.2197, 0.1639]], "relaxed_in": "r²SCAN", "starting_structure": "a calculated one from the Alexandria database"}, "ground_state": {"method": "r²SCAN", "program": "dft", "energy_above_hull_meV_per_atom": 13, "magnetic_order": "none"}, "notes_on_the_results": {"notes": ["By Löwdin's projections, O1's p orbital along the axis of Vzz holds 1.35 electrons, and the two across it 1.77 each on average; O2's p orbital along the axis of Vzz holds 1.41 electrons, and the two across it 1.79 each on average; O3's p orbital along the axis of Vzz holds 1.40 electrons, and the two across it 1.78 each on average. These counts move charge from anions to cations, so they compare only between sites with like neighbours, and to about 0.03 electron. In our tests such counts followed large changes of a gradient, but not always those of about 10%.", "Where the asymmetry is near 1, Vzz's sign and axis say little.", "The remaining notes are on the crystal's structure and ground state.", "The crystal lies 13 meV per atom above another structure of this formula, a measured one (COD 2106897) in space group Pbca."]}, "run_times": {"this_property": ["r²SCAN single point with electric field gradients (32 atoms, 72 k-points): 17 s on 16 vCPUs (AMD EPYC).", "r²SCAN single point (32 atoms, 72 k-points): 23 s on 16 vCPUs (AMD EPYC).", "Together these used 11 vCPU-minutes."]}}